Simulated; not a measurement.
{"formula": "GaAl4P5", "space_group": "Imm2", "property": "point defect", "of": {"defect": "Si on Ga's site"}, "method": {"name": "r²SCAN supercell at one k-point, searched from several starting structures in PBEsol, corrected for its size, and set against HSE06's band edges", "program": "VASP 6.6.1, with our DFT code for the band edges and the permittivity, and pydefect 0.10.1 for the correction", "known_error": "Twenty donors' levels were 0.15 eV from measured ones on average, but the seven deeper than 0.1 eV were 0.4 off and the worst 1.4; formation energies were 0.5 eV off for Schottky and Frenkel pairs, nearly all in halides, and a like calculation of neutral oxygen vacancies was 0.8 eV off."}, "notes": ["Charges from +1 to −1 were calculated, in a supercell of 50 atoms whose images lie 9.5 Å apart. There, at one mean-value k-point, away from Γ, VASP relaxed nine defect structures with PBEsol, and then, with r²SCAN, the best at each charge that the defect held. A relaxation stops, often at its first step in the second functional, once it is predicted to gain under 4 meV more in the first or 8 meV in the second, and that gain is counted. One that runs out of steps may have up to 50 meV left. The size correction (after Kumagai and Oba) uses a static permittivity of 9.9.", "Only the nearest neighbours are listed, so longer bonds may be left out.", "The remaining notes are on the crystal's structure and ground state.", "The gap in r²SCAN is typically 20 to 30% too narrow, by our tests."], "values": {"host_band_gap_eV": 2.27, "stable_charges": [1, 0], "transition_levels": [{"charges": "+1/0", "above_valence_band_eV": 2.23, "below_conduction_band_eV": 0.05, "kind": "shallow donor"}], "formation_energy_with_fermi_level_at_valence_band_top_eV": {"+1": -1.24, "0": 0.98, "-1": 3.8}, "formation_energy_with_fermi_level_in_mid_gap_eV": -0.1, "growth_for_these_energies": {"favours_the_defect": "most", "chemical_potentials_from_elements_at_0_K_eV": {"Si": 0.0, "Ga": -0.69}, "in_equilibrium_with": ["solid AlP from the Materials Project", "solid SiP from the Materials Project"]}}, "structure": {"cell": {"a": 3.873, "b": 19.354, "c": 5.471}, "sites": [["Ga", "2a", 0, 0, 0], ["Al", "4d", 0, 0.1998, 0.0002], ["Al", "4d", 0, 0.4002, 0], ["P", "2b", 0, 0.5, 0.7497], ["P", "4d", 0, 0.0999, 0.7497], ["P", "4d", 0, 0.3, 0.7502]], "relaxed_in": "r²SCAN", "starting_structure": "a guess, made by putting other elements into another crystal's structure, and relaxing or resizing it with learned potentials"}, "ground_state": {"method": "r²SCAN", "program": "our DFT code", "energy_above_hull_meV_per_atom": 2, "magnetic_order": "none"}, "notes_on_the_results": {"notes": ["Aligned by the mean electrostatic potential, HSE06's valence-band top lies 0.31 eV below r²SCAN's, and its conduction-band bottom 0.05 eV above r²SCAN's, whose gap is 1.91 eV with the supercell's settings. Unless it is said below, a deep level stays put while those edges move, so its depth changes by that edge's shift.", "The level (+1/0) is shallow: no deeper state of its electron was found by a search that began in PBEsol, and a hydrogen-like model with a calculated band mass of 0.34 free-electron masses binds it by roughly 0.048 eV. No negative state was found to be stable in the gap (though the crossing (+1/−1) lies only 0.25 eV inside the conduction band).", "At a charge of +1, it has 4 P at 2.28 Å, where Ga had 4 P at 2.37 Å.", "At a charge of −1 it or the atoms near it can rearrange, but the best such structure that was found misses being stable by 0.54 eV where it comes nearest: it has 3 P at 2.28 Å, where Ga had 4 P at 2.37 Å (of which 1 P is now 3.51 Å away), and lies 1.2 Å off the site.", "These energies put the crystal 2 meV per atom above its competing phases of other formulas, which is within the functional's error, so it is taken as level with them, which narrows the chemical potentials' range or fixes them.", "With the Fermi level less than 1.24 eV above the valence-band top its energy is below zero, so it would form until it had pushed the Fermi level back."]}, "run_times": {"this_property": ["Our DFT code, r²SCAN single point (10 atoms, 48 k-points): 7 s on 4 vCPUs (AMD EPYC).", "Our DFT code, HSE06 single point with band energies (10 atoms, 64 k-points, bands at 2 k-points): 63 s on 16 vCPUs (AMD EPYC).", "Our DFT code, r²SCAN single point with band energies (10 atoms, 144 k-points, bands at 4 k-points): 11 s on 4 vCPUs (AMD EPYC).", "Our DFT code, r²SCAN DFPT Γ-point phonons, permittivity and Born charges with their ground state (10 atoms, 80 k-points, further k-points of its own for the field's response): 35 s on 16 vCPUs (AMD EPYC).", "pydefect, finite-size charge corrections, 8 runs: 2 to 3 s each on 4 vCPUs (Intel Xeon), summing to 17 s.", "Its runs, timed or not, include those on the perfect crystal, and any on an element, but not those behind its hull of competing phases."]}}